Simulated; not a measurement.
{"formula": "NH4(HCl)4Cl", "space_group": "I4_1/a", "property": "refractive index and optical absorption", "method": {"name": "r²SCAN+rVV10 by independent particles, moved to HSE06's gap, without excitons, local fields, phonons or spin–orbit coupling", "program": "dft", "known_error": "In our tests on three crystals of molecules or rare-gas atoms the refractive index was 6 to 9% too high, partly because their relaxed cells are denser than the measured ones."}, "notes": ["The onsets rest on HSE06's gap, which is too narrow in such crystals, and leave out excitons, which lower a real edge and so take back much of that error, or reverse it. In our two tests, that gap lay 0.3 and 0.4 eV above the measured edge of absorption.", "The remaining notes are on the crystal's structure and ground state.", "In a crystal of molecules, the gap in r²SCAN+rVV10 was typically 35 to 45% narrower than by G₀W₀ in our tests."], "values": {"refractive_index_at_long_wavelengths": 1.54, "electronic_permittivity": 2.38, "refractive_index_at_589_nm": 1.56, "birefringence_at_long_wavelengths": 0.004, "birefringence_at_589_nm": 0.004, "abbe_number": 49, "onset_of_direct_absorption_at_1_per_μm_eV": 7.19, "onset_above_band_gap_eV": 0.23, "onset_of_direct_absorption_at_10_per_μm_eV": 7.85, "direct_absorption_at_589_nm_per_μm": 0, "efficiency_of_an_ideal_solar_cell_0.5_μm_thick_by_direct_absorption_percent": 0.0}, "structure": {"origin_choice": 2, "cell": {"a": 7.642, "c": 16.432}, "sites": [["N", "4a", 0, 0.25, 0.125], ["H", "16f", 0.0755, 0.1702, 0.089], ["H", "16f", 0.1323, 0.4092, 0.6926], ["Cl", "4b", 0, 0.25, 0.625], ["Cl", "16f", 0.2247, 0.0185, 0.2595]], "relaxed_in": "r²SCAN+rVV10", "starting_structure": "a guess, made by putting other elements into another crystal's structure, and relaxing or resizing it with learned potentials"}, "ground_state": {"method": "r²SCAN+rVV10", "program": "dft", "energy_above_hull_meV_per_atom": 14, "magnetic_order": "none"}, "notes_on_the_results": {"notes": ["Every transition is moved up by 0.80 eV, which makes the least direct gap 7.08 eV, as in HSE06. The band gap in HSE06 is 6.96 eV, and without phonons nothing is absorbed between the two.", "The transition across r²SCAN+rVV10's least direct gap, at Γ, is forbidden or nearly so: its Kane energy 2|p|²/m is under 0.01 eV. The first transition at that point whose mean Kane energy is 1 eV or more lies 0.10 eV higher.", "The polarisations' onsets lie close together: their spread, from where one reaches 1 per μm to where all do, is 0.04 eV.", "Up to 14 eV, the mean ε₂, smoothed by 0.1 eV, has peaks of 5.3 at 9.0 eV and 2.8 at 12.8 eV."]}, "run_times": {"this_property": ["HSE06 single point with band energies (28 atoms, 16 k-points, bands at 3 k-points): 28 s on 16 vCPUs (Intel Xeon).", "r²SCAN+rVV10 single point with independent-particle optics (28 atoms, 32 k-points, 152 bands, k·p interpolation between the k-points): 93 s on 4 vCPUs (Intel Xeon).", "r²SCAN+rVV10 single point with independent-particle optics (28 atoms, 32 k-points, 1 k-point for the optics, 64 empty bands): 58 s on 4 vCPUs (Intel Xeon).", "Together these used 18 vCPU-minutes."]}}